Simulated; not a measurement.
{"material": "amorphous Ge₁₆Se₇₅Te₉", "family": "infrared chalcogenide glasses", "design": {"base": "Se", "second": "Te", "second_percent": 9, "third": "Ge", "third_percent": 16, "fourth": null, "fourth_percent": 0}, "nominal_atomic_percent": {"Ge": 16.0, "Se": 75.0, "Te": 9.0}, "method": "One cell of this glass, which learned potentials quenched from the melt and DFT then relaxed. One cell's values scatter about the glass's. The melts were cooled under a load, which was chosen to bring six trial glasses near their measured densities. So fast a quench leaves more disorder than a real glass has, and the composition may really crystallise or unmix. VASP then calculated the cells in r²SCAN+rVV10 at one k-point, without spin. A cell counts as relaxed if no force is over 0.15 eV/Å. A learned potential proposes how the ions follow a strain or a field, and directions in which it slides are pinned. That can leave one cell's modulus a fifth too high. The moduli are Voigt's averages, an upper bound. Neighbours are counted within 0.4 Å of the sum of their covalent radii but not across four-membered rings, and their means are over the atoms. The mean bond length averages each kind of bond's median. The formation energy is from the elements' crystals and molecules, whose runs had their own cutoff and k-meshes, with no correction. The electrons' responses are plain r²SCAN's. The spectrum is of independent electrons on a finer mesh, with the empty bands raised by HSE06's shift. Tauc's line is fitted where α is 100,000 to 400,000 per cm. The index is at 1550 nm, from that spectrum alone. The index leaves out the defects' absorption, below the Tauc gap or under 0.25 eV in r²SCAN. A nearly gapless cell's index can be a fifth from the others'.", "check_against_measurements": {"summary": "Against measurements on chalcogenide films and glasses, this method's mean error, and its root-mean-square error in a change, were: density 3% low and 4% (32 cases, and 1 with no value); Young's modulus 14% low and 20% (32 cases); index 7% high and 11% (18 cases); dielectric constant κ 4% high and 24% (8 cases, and 2 with no value); Tauc gap 22% low and 29% (27 cases). Over amorphous materials of all sorts, they were 1% high and 2% for 50 bond lengths, and 1% high and 13% for 53 coordination numbers. Between like materials the Tauc gap did no better than predicting no change. There were too few cases to judge dielectric constant κ. No formation energy or thermal conductivity was compared.", "properties": {"density": {"bar": "met", "least_change_taken_as_resolved": "10%"}, "Young's modulus": {"bar": "missed, with an error in a change of 20%, against a bar of 13% and 44% for predicting no change", "least_change_taken_as_resolved": "22%"}, "refractive index": {"bar": "missed, with an error in a change of 11%, against a bar of 3.5% and 22% for predicting no change", "least_change_taken_as_resolved": "13%"}, "mean bond length": {"bar": "missed, with an error in a change of 2.7% among films, against a bar of 2% and 22% for predicting no change", "least_change_taken_as_resolved": "4%"}, "mean coordination number": {"bar": "missed, with an error in a change of 13% (15% among films), against a bar of 10% and 69% for predicting no change", "least_change_taken_as_resolved": "17%"}}, "failed": {"Tauc gap, between like materials": "an error in a change of 29%, against a bar of 9% and 24% for predicting no change"}}, "atoms_in_the_cell": {"Ge": 16, "Se": 75, "Te": 9}, "density_g_per_cm3": 4.372, "youngs_modulus_gpa": 13.677, "mean_coordination": 2.3, "mean_bond_length_angstrom": 2.408, "formation_energy_ev_per_atom": -0.045, "bulk_modulus_gpa": 12.026, "shear_modulus_gpa": 5.219, "failures": [], "structure_from_the_learned_potential": {"cubic_cell_side_angstrom": 14.588, "positions_angstrom": {"Ge": [[2.583, 13.083, 8.712], [7.944, 0.399, 13.81], [10.249, 13.67, 0.877], [6.661, 4.052, 9.1], [14.4, 5.183, 1.809], [3.557, 5.848, 9.439], [3.467, 9.808, 3.724], [12.057, 8.374, 5.092], [11.954, 11.244, 11.743], [9.739, 3.805, 9.419], [3.82, 9.543, 11.717], [11.592, 7.809, 11.36], [0.854, 8.163, 3.736], [7.485, 3.018, 2.785], [11.163, 6.909, 7.946], [12.885, 5.514, 13.512]], "Se": [[12.645, 3.108, 11.255], [10.178, 14.497, 13.246], [5.382, 0.801, 8.377], [14.523, 5.468, 11.796], [10.799, 5.905, 12.485], [13.571, 10.488, 10.12], [5.404, 2.32, 10.172], [1.739, 11.37, 7.243], [13.06, 12.85, 13.119], [7.505, 10.608, 8.444], [3.009, 3.35, 5.557], [13.908, 7.582, 10.792], [8.305, 3.139, 7.656], [11.515, 11.76, 5.094], [13.189, 7.852, 7.104], [5.342, 2.242, 2.128], [11.0, 6.321, 4.458], [4.461, 14.523, 13.186], [0.634, 13.442, 10.069], [11.79, 4.774, 8.658], [10.582, 1.911, 10.609], [6.134, 7.368, 14.456], [7.947, 14.034, 1.43], [12.581, 3.724, 2.125], [9.701, 11.53, 11.015], [5.739, 9.18, 3.472], [0.414, 13.004, 1.519], [6.192, 9.865, 11.883], [11.915, 0.53, 1.807], [9.493, 6.765, 6.206], [9.84, 13.329, 4.637], [13.311, 13.75, 3.044], [14.292, 1.646, 12.121], [10.841, 0.394, 6.071], [1.181, 1.15, 10.395], [0.335, 5.868, 4.005], [7.589, 5.318, 3.439], [10.221, 9.803, 5.595], [7.83, 1.709, 4.721], [12.429, 3.326, 14.339], [5.364, 5.635, 7.897], [3.201, 0.552, 7.576], [3.109, 7.461, 12.65], [4.291, 13.458, 0.66], [1.644, 4.143, 0.648], [10.726, 11.383, 1.228], [8.137, 5.083, 10.667], [8.425, 7.156, 0.145], [2.087, 7.601, 8.991], [9.574, 13.307, 9.445], [13.469, 9.484, 3.581], [4.257, 11.148, 0.174], [8.975, 8.367, 2.098], [4.371, 12.252, 9.909], [4.133, 6.244, 2.842], [5.029, 5.5, 0.859], [2.19, 0.866, 2.744], [2.553, 10.955, 13.144], [2.104, 3.957, 9.238], [13.977, 11.38, 0.213], [6.717, 8.889, 9.807], [9.141, 3.007, 1.056], [12.518, 11.456, 8.196], [10.191, 8.332, 9.535], [3.504, 12.172, 4.182], [5.566, 5.326, 4.541], [6.53, 13.832, 12.323], [7.597, 2.757, 13.897], [13.505, 7.041, 0.625], [3.221, 9.741, 9.421], [2.393, 8.577, 5.475], [4.592, 6.002, 11.587], [11.305, 9.415, 13.091], [2.076, 9.064, 1.91], [1.381, 12.399, 5.178]], "Te": [[12.095, 13.758, 9.211], [5.577, 11.54, 6.98], [1.183, 4.609, 6.973], [6.856, 11.293, 4.502], [5.058, 1.144, 4.41], [0.968, 1.707, 0.644], [1.015, 1.953, 4.73], [8.25, 10.705, 1.413], [10.487, 2.58, 4.899]]}}, "structure_relaxed_by_dft": {"cubic_cell_side_angstrom": 14.623, "positions_angstrom": {"Ge": [[2.605, 13.209, 8.654], [8.096, 0.331, 13.719], [10.317, 13.675, 0.873], [6.706, 4.09, 9.023], [14.383, 5.248, 1.898], [3.625, 5.91, 9.471], [3.445, 9.883, 3.71], [11.996, 8.421, 5.089], [11.992, 11.263, 11.778], [9.806, 3.784, 9.355], [3.822, 9.618, 11.742], [11.626, 7.805, 11.429], [0.794, 8.242, 3.781], [7.542, 2.918, 2.692], [11.148, 6.957, 7.995], [12.904, 5.501, 13.581]], "Se": [[12.739, 3.124, 11.219], [10.38, 14.51, 13.272], [5.431, 0.816, 8.348], [14.564, 5.47, 11.875], [10.82, 5.888, 12.542], [13.57, 10.482, 10.101], [5.505, 2.34, 10.142], [1.712, 11.468, 7.244], [13.265, 12.814, 13.094], [7.548, 10.568, 8.516], [2.893, 3.58, 5.565], [13.95, 7.574, 10.863], [8.345, 3.112, 7.585], [11.158, 11.781, 4.831], [13.131, 7.986, 7.135], [5.429, 2.196, 1.879], [10.962, 6.312, 4.551], [4.637, 14.46, 13.155], [0.682, 13.509, 10.077], [11.845, 4.801, 8.61], [10.652, 1.906, 10.567], [6.171, 7.42, 14.498], [7.996, 14.013, 1.311], [12.59, 3.743, 2.159], [9.746, 11.56, 11.035], [5.723, 9.262, 3.435], [0.341, 13.008, 1.577], [6.198, 9.9, 11.922], [11.84, 0.496, 2.039], [9.448, 6.827, 6.279], [9.417, 13.361, 4.723], [13.286, 13.684, 3.145], [14.32, 1.67, 12.175], [10.76, 0.203, 6.13], [1.236, 1.162, 10.497], [0.133, 5.981, 4.109], [7.668, 5.195, 3.423], [10.006, 9.75, 5.405], [7.731, 1.477, 4.595], [12.503, 3.303, 14.43], [5.389, 5.693, 7.861], [3.237, 0.626, 7.508], [3.175, 7.515, 12.685], [4.429, 13.452, 0.615], [1.66, 4.261, 0.791], [10.806, 11.378, 1.292], [8.228, 5.104, 10.575], [8.465, 7.181, 0.149], [2.113, 7.639, 9.034], [9.619, 13.435, 9.58], [13.423, 9.559, 3.605], [4.182, 11.12, 0.203], [9.016, 8.322, 2.16], [4.383, 12.363, 9.879], [4.2, 6.317, 2.858], [5.063, 5.564, 0.872], [2.171, 0.855, 2.88], [2.527, 11.028, 13.16], [2.181, 4.0, 9.358], [13.988, 11.367, 0.261], [6.682, 8.859, 9.868], [9.228, 2.966, 0.985], [12.435, 11.448, 8.26], [10.196, 8.35, 9.624], [3.422, 12.248, 4.15], [5.672, 5.332, 4.551], [6.69, 13.799, 12.213], [7.738, 2.704, 13.83], [13.477, 7.066, 0.644], [3.21, 9.786, 9.455], [2.391, 8.627, 5.473], [4.717, 6.137, 11.581], [11.348, 9.429, 13.142], [2.003, 9.111, 1.929], [1.299, 12.43, 5.16]], "Te": [[12.166, 13.8, 9.286], [5.638, 11.574, 7.11], [1.196, 4.677, 7.124], [6.809, 11.37, 4.558], [5.165, 1.048, 4.17], [1.047, 1.823, 0.764], [1.008, 1.963, 4.849], [8.338, 10.699, 1.543], [10.795, 2.447, 5.135]]}}, "run_times": ["melt and quench on a learned NEP in LAMMPS, and an anneal on PET-MAD-S 1.6, 6 runs (100 atoms): 1,077 to 1,270 s each on 4 vCPUs (AMD EPYC).", "r²SCAN+rVV10 relaxation in VASP, 6 runs (100 atoms): 763 to 1,814 s each on 16 vCPUs (AMD EPYC).", "r²SCAN response to a field in VASP, 4 runs (100 atoms): 1,074 to 2,493 s each on 16 vCPUs (AMD EPYC, Intel Xeon).", "r²SCAN+rVV10 force constants in VASP, 3 runs (100 atoms): 418 to 681 s each on 16 vCPUs (AMD EPYC, Intel Xeon).", "r²SCAN+rVV10 elastic constants in VASP, 6 runs (100 atoms): 779 to 1,997 s each on 16 vCPUs (AMD EPYC, Intel Xeon).", "HSE06 levels in VASP, 4 runs (100 atoms): 162 to 268 s each on 16 vCPUs (AMD EPYC).", "r²SCAN optical spectrum in VASP, 4 runs (100 atoms): 492 to 1,013 s each on 16 vCPUs (AMD EPYC, Intel Xeon).", "r²SCAN+rVV10 force constants in VASP, with no result: 333 s on 16 vCPUs (AMD EPYC)."]}